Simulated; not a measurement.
{"material": "amorphous SiO₂/largely crystalline HfO₂ with an oxide layer of 75% Ta and 25% Ce", "family": "dipole layers between amorphous silica and largely crystalline hafnia", "design": {"dopant": "Ce", "codopant": "Ta", "share": 75}, "added_cations_1e14_per_cm2": {"Ce": 1.81, "Ta": 5.44}, "method": "Learned potentials made this structure. NEP89 quenched the two films, and PET-MAD relaxed them, and then, with every mass set to 25 u, melted the middle of the stack at 5000 K, held it at 3200 K for 4.5 ps, cooled it to 1400 K in 9 ps and then to 100 K, and relaxed it. r²SCAN at 500 eV (PAW, Γ point, dipole correction) then relaxed it for up to 12 steps, towards 0.12 eV/Å. Atoms tagged 0 stayed where the potentials put them, and those tagged 2 moved as one body. The undoped stacks' and crystalline oxides' values were calculated beforehand in the DFT code, with the same PAW files. A threshold shift is the vacuum step of a blank, which is the same stack with a layer of HfO₂, less this stack's.", "check_against_measurements": "This method missed its check: for six elements, differences between mean shifts were 0.32 V off, where 0.25 was allowed and predicting no change gives 0.44. That supports a large change's direction, and not its size. The other quantities are unchecked. No measured shift was compared for Ce.", "limits": "There is no silicon channel, gate metal or fixed charge, and the layer was put at the interface by hand. The potentials have no explicit long-range electrostatics. PET-MAD's energies favour large dipoles more than r²SCAN's do, so it probably exaggerates differences between layers. The slab's free faces can set its gap. The melt's height is fixed by an assumed volume for each oxide, which the added thickness mostly repeats.", "note": "This is one small glass. Its step scatters from glass to glass by 0.6 to 1.2 V, depending on the layer, so only the mean of many is a prediction. A state's shares are as the DFT code divides it among the atoms, and another division would give other shares.", "zero_of_the_shifts": "The blank only adds HfO₂ to HfO₂, which should shift nothing, yet its vacuum step lies 0.26 ± 0.05 V from that of the stack with no layer, for an unknown cause. So the zero of these shifts is unsure by about that much, and those from the blank were mostly more negative than the measured ones.", "threshold_shift_of_all_cells_V": {"mean": -0.377, "standard_error": 0.063, "cells": 125, "mean_from_the_stack_with_no_layer": -0.113}, "r2SCAN": {"vacuum_step_hafnia_less_silica_eV": 0.366, "slab_gap_eV": 0.873, "highest_filled_state_shares": {"O": 0.96, "Si": 0.0, "Hf": 0.04, "Ce": 0.0, "Ta": 0.0}, "lowest_empty_state_shares": {"O": 0.04, "Si": 0.0, "Hf": 0.0, "Ce": 0.96, "Ta": 0.0}, "threshold_shift_V": -1.642, "largest_force_left_eV_per_angstrom": 0.107, "dopants": {"Ce": {"effective_coordination_number": 5.07, "oxygen_bond_angstrom": 2.246, "share_of_its_oxygens_on_Si": 0.73, "share_of_its_oxygens_on_Hf": 0.36}, "Ta": {"effective_coordination_number": 4.88, "oxygen_bond_angstrom": 1.934, "share_of_its_oxygens_on_Si": 0.32, "share_of_its_oxygens_on_Hf": 0.57}}, "Si_O_Si_bridges": 38, "oxygens_on_one_Si": 19, "O_O_bonds": 0}, "structure_from_the_learned_potentials": {"cell_angstrom": [10.5, 10.5, 30.0], "elements": "O O O O O O Si O Si Si Si O O O O O Si Si Si O O O O O O Si Si Si O O O Si O O O O Si O O O O Si O O O O Si Si O O Si Si O O Si O O O O O Si Si Si Si O O O Si O O O Si O O Hf O O Hf Hf Hf O O O Hf O O O O Hf O O O Hf O O Hf O O O O Hf O Hf O O Hf O O O O O O Hf Hf Hf O Hf Hf O O O Hf Hf O Hf O O O Hf O Hf O O O O O O O O Hf Hf O O Hf O O Ce O O O O O Ta O O O Ta Ta O O Ta O Ta O O O Ta Ce O O O", "tags": "010001100100101110101101100111011110100001101111011100001100000110101010222211121121122122122121222111221222211122111111122211121211212121222211111111111111111111111111111", "positions_angstrom": [[2.609, 7.785, 8.375], [9.951, 6.044, 11.987], [5.663, 5.964, 8.592], [4.306, 8.141, 6.427], [8.296, 1.01, 6.263], [5.178, 4.271, 18.611], [9.805, 1.06, 12.391], [8.242, 5.737, 7.587], [5.286, 4.387, 8.526], [4.351, 5.551, 18.018], [10.488, 8.053, 6.541], [6.395, 3.799, 7.516], [3.862, 3.237, 11.804], [2.153, 3.563, 5.807], [5.506, 3.729, 9.946], [1.306, 9.799, 9.462], [2.872, 4.43, 12.366], [8.825, 5.439, 6.1], [1.269, 8.201, 9.223], [3.838, 4.085, 7.864], [4.841, 1.215, 10.303], [0.817, 7.389, 13.619], [0.274, 1.742, 6.096], [0.357, 0.34, 13.375], [6.421, 9.274, 12.876], [6.728, 1.001, 6.594], [0.624, 3.317, 6.341], [6.296, 7.788, 13.543], [6.254, 6.75, 12.267], [8.394, 0.322, 12.261], [6.477, 1.127, 8.221], [5.747, 0.232, 9.373], [1.61, 3.678, 13.067], [6.816, 9.978, 10.315], [7.845, 7.286, 14.053], [6.797, 8.0, 7.611], [1.54, 3.368, 9.162], [1.538, 8.068, 6.023], [9.853, 0.628, 8.291], [2.889, 5.972, 6.351], [6.051, 10.086, 6.17], [0.899, 6.767, 12.089], [1.676, 1.784, 9.123], [4.785, 4.361, 5.447], [8.446, 1.294, 16.026], [1.96, 4.272, 10.316], [5.143, 2.625, 11.061], [0.504, 0.673, 9.458], [9.567, 6.902, 5.803], [10.407, 1.164, 10.872], [7.518, 9.602, 11.737], [1.82, 3.191, 14.606], [9.976, 4.324, 5.771], [4.895, 9.647, 8.491], [7.15, 6.618, 8.404], [6.222, 2.207, 5.61], [6.048, 8.791, 19.794], [1.075, 7.614, 10.702], [7.487, 4.775, 5.338], [0.604, 3.731, 7.895], [3.409, 4.463, 6.33], [5.507, 8.925, 7.173], [6.265, 3.812, 5.896], [7.681, 3.218, 12.708], [4.91, 7.82, 14.394], [0.049, 7.833, 8.192], [1.943, 4.485, 15.619], [2.859, 7.511, 6.791], [7.338, 3.5, 14.268], [9.984, 9.557, 6.192], [2.931, 10.017, 15.082], [9.77, 0.587, 6.684], [8.835, 3.63, 22.648], [1.842, 8.881, 22.655], [7.085, 10.295, 23.134], [3.585, 1.235, 24.662], [1.77, 1.013, 19.837], [9.678, 7.071, 15.048], [2.634, 2.844, 20.64], [5.337, 2.382, 24.236], [0.17, 5.519, 21.066], [6.626, 1.875, 18.683], [3.59, 8.926, 24.614], [10.451, 8.141, 17.823], [10.258, 3.153, 17.291], [1.838, 6.16, 22.846], [7.088, 6.486, 24.658], [8.903, 8.058, 19.454], [7.087, 5.045, 23.132], [1.838, 3.632, 22.651], [3.188, 2.367, 14.768], [5.34, 3.628, 22.65], [3.586, 10.294, 23.137], [4.331, 2.085, 20.259], [8.837, 8.879, 22.652], [5.264, 7.376, 20.865], [0.088, 6.486, 24.66], [5.335, 0.908, 22.848], [7.087, 1.236, 24.658], [7.688, 3.75, 16.885], [0.879, 4.854, 17.351], [2.706, 5.544, 18.317], [8.836, 2.383, 24.233], [3.588, 3.677, 24.608], [3.234, 7.485, 20.925], [1.839, 7.63, 24.238], [1.837, 0.909, 22.847], [0.086, 1.237, 24.66], [3.589, 6.484, 24.658], [3.258, 7.921, 16.56], [9.405, 1.556, 19.469], [1.487, 3.37, 19.043], [0.087, 10.296, 23.136], [3.587, 5.045, 23.132], [8.811, 5.945, 20.196], [6.988, 6.284, 21.073], [5.412, 0.438, 19.844], [9.094, 3.185, 15.498], [3.235, 4.794, 20.917], [0.053, 9.981, 21.081], [10.452, 6.042, 18.674], [5.338, 7.632, 24.234], [1.837, 2.382, 24.236], [0.086, 8.927, 24.611], [1.936, 9.472, 20.556], [5.538, 2.206, 16.404], [10.397, 10.08, 18.419], [8.837, 0.906, 22.846], [1.894, 6.164, 20.18], [5.335, 8.88, 22.649], [7.062, 7.815, 18.194], [3.781, 10.148, 20.972], [5.338, 6.157, 22.843], [8.263, 4.016, 19.974], [7.084, 8.928, 24.608], [4.499, 5.428, 16.392], [7.087, 3.679, 24.61], [8.762, 7.671, 16.764], [0.084, 3.678, 24.607], [0.087, 5.046, 23.133], [8.838, 7.632, 24.237], [8.838, 6.158, 22.846], [1.47, 8.042, 19.266], [8.842, 10.176, 19.961], [6.051, 10.35, 15.496], [6.395, 2.405, 12.084], [5.027, 3.575, 15.083], [0.503, 2.298, 14.954], [8.519, 8.353, 11.585], [9.187, 2.527, 12.893], [1.403, 0.954, 16.908], [2.333, 5.973, 12.141], [1.194, 0.168, 15.194], [3.889, 4.912, 13.652], [7.541, 5.871, 18.496], [7.577, 9.99, 18.115], [6.883, 0.827, 16.878], [7.035, 3.828, 18.593], [5.887, 8.084, 16.702], [4.76, 10.36, 17.847], [8.072, 6.457, 11.673], [0.216, 9.21, 15.771], [4.557, 9.328, 16.252], [9.695, 5.104, 15.341], [5.021, 6.767, 18.857], [7.125, 0.229, 20.944], [0.48, 1.603, 18.478], [2.943, 6.689, 14.953], [7.824, 4.546, 11.839], [7.817, 6.625, 9.848], [0.838, 6.792, 16.404]]}, "structure_after_r2SCAN": {"cell_angstrom": [10.5, 10.5, 30.0], "elements": "O O O O O O Si O Si Si Si O O O O O Si Si Si O O O O O O Si Si Si O O O Si O O O O Si O O O O Si O O O O Si Si O O Si Si O O Si O O O O O Si Si Si Si O O O Si O O O Si O O Hf O O Hf Hf Hf O O O Hf O O O O Hf O O O Hf O O Hf O O O O Hf O Hf O O Hf O O O O O O Hf Hf Hf O Hf Hf O O O Hf Hf O Hf O O O Hf O Hf O O O O O O O O Hf Hf O O Hf O O Ce O O O O O Ta O O O Ta Ta O O Ta O Ta O O O Ta Ce O O O", "tags": "010001100100101110101101100111011110100001101111011100001100000110101010222211121121122122122121222111221222211122111111122211121211212121222211111111111111111111111111111", "positions_angstrom": [[2.609, 7.785, 8.375], [9.826, 6.017, 12.005], [5.663, 5.964, 8.592], [4.306, 8.141, 6.427], [8.296, 1.01, 6.263], [4.991, 4.107, 18.407], [9.62, 0.928, 12.432], [8.242, 5.737, 7.587], [5.286, 4.387, 8.526], [4.197, 5.42, 17.851], [10.488, 8.053, 6.541], [6.395, 3.799, 7.516], [3.673, 3.138, 11.65], [2.153, 3.563, 5.807], [5.462, 3.721, 9.942], [1.289, 9.797, 9.481], [2.665, 4.34, 12.2], [8.825, 5.439, 6.1], [1.261, 8.199, 9.222], [3.838, 4.085, 7.864], [4.724, 1.195, 10.196], [0.677, 7.429, 13.558], [0.274, 1.742, 6.096], [0.274, 0.217, 13.289], [6.165, 9.125, 12.739], [6.728, 1.001, 6.594], [0.624, 3.317, 6.341], [6.033, 7.618, 13.351], [6.023, 6.633, 12.036], [8.212, 0.17, 12.501], [6.477, 1.127, 8.221], [5.726, 0.24, 9.361], [1.407, 3.562, 12.89], [6.808, 10.055, 10.326], [7.603, 7.074, 13.814], [6.797, 8.0, 7.611], [1.42, 3.381, 9.236], [1.538, 8.068, 6.023], [9.853, 0.628, 8.291], [2.889, 5.972, 6.351], [6.051, 10.086, 6.17], [0.76, 6.765, 12.064], [1.524, 1.814, 9.346], [4.785, 4.361, 5.447], [8.326, 1.105, 15.778], [1.881, 4.348, 10.336], [5.01, 2.582, 10.986], [0.4, 0.62, 9.532], [9.567, 6.902, 5.803], [10.108, 0.986, 10.87], [7.379, 9.531, 11.759], [1.612, 3.062, 14.428], [9.976, 4.324, 5.771], [4.895, 9.647, 8.491], [7.15, 6.618, 8.404], [6.222, 2.207, 5.61], [5.914, 8.668, 19.589], [1.006, 7.572, 10.67], [7.487, 4.775, 5.338], [0.604, 3.731, 7.895], [3.409, 4.463, 6.33], [5.507, 8.925, 7.173], [6.265, 3.812, 5.896], [7.512, 3.138, 12.651], [4.678, 7.633, 14.218], [0.049, 7.833, 8.192], [1.764, 4.33, 15.462], [2.859, 7.511, 6.791], [7.103, 3.393, 14.188], [9.984, 9.557, 6.192], [2.888, 9.877, 14.944], [9.77, 0.587, 6.684], [8.682, 3.504, 22.447], [1.689, 8.755, 22.454], [6.932, 10.168, 22.932], [3.432, 1.109, 24.461], [1.594, 0.908, 19.696], [9.502, 6.874, 14.87], [2.486, 2.7, 20.477], [5.184, 2.256, 24.035], [0.011, 5.386, 20.866], [6.432, 1.707, 18.507], [3.437, 8.8, 24.412], [10.317, 8.024, 17.626], [10.105, 3.026, 17.127], [1.685, 6.033, 22.644], [6.935, 6.359, 24.456], [8.754, 7.923, 19.222], [6.933, 4.918, 22.93], [1.684, 3.505, 22.449], [2.941, 2.168, 14.562], [5.187, 3.502, 22.448], [3.433, 10.168, 22.935], [4.171, 1.951, 20.083], [8.683, 8.753, 22.45], [5.119, 7.282, 20.691], [-0.065, 6.359, 24.458], [5.182, 0.781, 22.646], [6.934, 1.11, 24.456], [7.531, 3.471, 16.768], [0.764, 4.678, 17.258], [2.564, 5.427, 18.164], [8.683, 2.256, 24.032], [3.435, 3.55, 24.406], [3.091, 7.368, 20.739], [1.686, 7.504, 24.036], [1.684, 0.782, 22.646], [-0.067, 1.11, 24.459], [3.436, 6.357, 24.457], [3.101, 7.773, 16.434], [9.206, 1.418, 19.238], [1.346, 3.24, 18.863], [-0.066, 10.17, 22.934], [3.434, 4.918, 22.93], [8.664, 5.796, 19.988], [6.847, 6.212, 20.841], [5.255, 0.303, 19.672], [8.926, 3.022, 15.348], [3.093, 4.66, 20.731], [-0.108, 9.851, 20.884], [10.27, 5.886, 18.464], [5.185, 7.505, 24.032], [1.684, 2.256, 24.034], [-0.067, 8.801, 24.41], [1.769, 9.341, 20.355], [5.332, 2.022, 16.211], [10.3, 9.958, 18.256], [8.684, 0.78, 22.644], [1.76, 6.037, 20.046], [5.182, 8.753, 22.447], [6.907, 7.649, 18.014], [3.617, 10.004, 20.767], [5.185, 6.03, 22.642], [8.056, 3.88, 19.852], [6.931, 8.801, 24.406], [4.303, 5.292, 16.222], [6.934, 3.552, 24.408], [8.629, 7.546, 16.534], [-0.069, 3.552, 24.405], [-0.066, 4.92, 22.931], [8.684, 7.505, 24.035], [8.685, 6.032, 22.644], [1.292, 7.884, 19.095], [8.688, 10.034, 19.774], [5.938, 10.181, 15.365], [6.25, 2.317, 12.001], [4.778, 3.402, 14.949], [0.317, 2.172, 14.808], [8.382, 8.298, 11.564], [9.01, 2.428, 12.861], [1.334, 0.892, 16.771], [2.159, 5.93, 12.189], [1.162, 0.074, 15.08], [3.698, 4.742, 13.517], [7.401, 5.688, 18.262], [7.45, 9.85, 17.892], [6.777, 0.712, 16.698], [6.853, 3.669, 18.454], [5.756, 7.9, 16.498], [4.569, 10.18, 17.703], [7.92, 6.386, 11.684], [0.214, 9.141, 15.72], [4.43, 9.175, 16.116], [9.447, 4.942, 15.039], [4.89, 6.622, 18.68], [6.976, 0.091, 20.753], [0.328, 1.474, 18.317], [2.725, 6.548, 14.84], [7.717, 4.462, 11.787], [7.826, 6.594, 9.831], [0.656, 6.605, 16.191]]}, "run_times": ["melt and quench of 2 cells with the learned potential PET-MAD, 64 runs (171 atoms): 2,213 to 5,624 s each on 4 vCPUs (AMD EPYC, Intel Xeon).", "r²SCAN relaxation, 128 runs (171 atoms): 453 to 12,162 s each on 16 vCPUs (AMD EPYC, Intel Xeon).", "HSE06 single point, 4 runs (171 atoms): 829 to 1,451 s each on 16 vCPUs (Intel Xeon)."]}